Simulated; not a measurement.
{"formula": "Co2NiPt8", "space_group": "C2/m", "property": "magnetic ground state among collinear orders", "method": {"name": "r²SCAN", "program": "dft", "known_error": "On metals of V to Ni other than oxides and halides in our tests, it told rightly whether a magnet has a net moment or is an antiferromagnet in 82 of 96, made strong magnets' net moments 14% too large on average, and gave moments to 13 of 22 that have no magnetic order. Its competing phases and elements may have used any of our builds. Put on one zero, their energies agreed within 0.13 meV per atom in nine of ten, but about one magnetic run in fifty ended in another state."}, "notes": ["The moments are spins alone, and a site's is that within a sphere whose radius is about 0.4 of its atom's shortest bond.", "A label such as Pt1 counts that element's sites, in the structure's order.", "The values with spin–orbit coupling rest on a further run, with no atom moved and the spins started along c. All the others leave it out.", "Moments that are too large can reverse the polarisation's sign, as they do in iron.", "r²SCAN puts the magnetic metals Cr, Fe and Co too low in energy beside many of their compounds, so one that has been made can seem unstable, most of all where that element is among its competing phases.", "In our tests r²SCAN made most magnetic metals' net moments too large, a few by over half. A weak moment can be several times too large, and even a large one may not be real."], "caution": "Some of these results are doubtful; see the notes after them.", "values": {"magnetic_order": "ferromagnetic", "kind_of_order_is_decided_in_this_method": true, "net_moment_μB_per_formula_unit": 7.5, "magnetisation_T": 0.55, "site_moments_μB": {"Co": 2.26, "Ni": 1.03, "Pt1": 0.29, "Pt2": 0.29, "Pt3": 0.31, "Pt4": 0.25}, "spin_polarisation_at_fermi_level_percent": -31, "with_spin_orbit": {"sizes_of_spin_moments_μB": {"Co": 2.24, "Ni": 0.98, "Pt": 0.29}, "net_spin_moment_μB_per_formula_unit": 7.39}, "without_it_on_the_same_k_points": {"sizes_of_spin_moments_μB": {"Co": 2.26, "Ni": 1.02, "Pt": 0.28}, "net_spin_moment_μB_per_formula_unit": 7.43}, "list_of_orders": [{"order": "parallel spins", "energy_meV_per_magnetic_atom": 0}, {"order": "spins opposed in none of the Co–Co pairs at 2.70 Å, half of the Co–Ni pairs at 3.86 Å and half at 4.72 Å", "energy_meV_per_magnetic_atom": 28}, {"order": "spins opposed in none of the Co–Co pairs at 2.70 Å, none of the Co–Ni pairs at 3.86 Å and half at 4.72 Å", "energy_meV_per_magnetic_atom": 35}, {"order": "Co opposed to Ni (spins opposed in none of the Co–Co pairs at 2.70 Å, all of the Co–Ni pairs at 3.86 Å and all at 4.72 Å)", "energy_meV_per_magnetic_atom": 41}, {"order": "spins opposed in all of the Co–Co pairs at 2.70 Å, none of the Co–Ni pairs at 3.86 Å and half at 4.72 Å", "energy_meV_per_magnetic_atom": 66}]}, "structure": {"cell": {"a": 13.892, "b": 3.861, "c": 6.082, "beta": 105.04}, "sites": [["Co", "4i", 0.2722, 0, 0.3654], ["Ni", "2a", 0, 0, 0], ["Pt", "4i", 0.0962, 0, 0.4535], ["Pt", "4i", 0.1803, 0, 0.916], ["Pt", "4i", 0.3593, 0, 0.8063], ["Pt", "4i", 0.4528, 0, 0.2693]], "relaxed_in": "r²SCAN", "starting_structure": "a calculated one from the Alexandria database"}, "ground_state": {"method": "r²SCAN", "program": "dft", "energy_above_hull_meV_per_atom": 31}, "notes_on_the_results": {"notes": ["By their coarse meshes of k-points, the list's energies can be several meV off.", "The polarisation is averaged over about 0.1 eV, and is negative since it favours the minority spin.", "This is the lowest state found from 17 collinear starts. The list's distances and energies, per Co or Ni atom, are from rougher runs with fewer k-points, on the structure relaxed from parallel spins. With the two compared states relaxed and with the full k-points, the best other state lies 27 meV per Co or Ni atom higher. The list leaves out further states, from +53 up."]}}